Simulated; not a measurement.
{"film": "amorphous In–Zn oxide (In:Zn = 1:2)", "defect": "an oxygen vacancy", "method": "Plane-wave PAW DFT in VASP 6.6.1, with the potentials In_d, Ga_d_GW, Zn, O and H, at 450 eV, in a periodic amorphous cell of about 72 metal atoms, made self-consistent at the one k-point (¼, ¼, ¼). Each run begins with a rough one in PBEsol, which in a charged cell gives a BRMIX warning, as it starts from neutral atoms. Every run is a single point at a structure that r²SCAN relaxed in our DFT code, in a cell that a learned potential had quenched. A defect's structure is a minimum from a search about one site. It needn't be the lowest there, nor its charge the stable one. The cell has one defect for about 100 O, and a uniform background cancels any charge. Its O are matched to the perfect film's by the least movement, which also names any vacant site, and a distance from the defect is from the nearest of that site and its H. r²SCAN and LAK are meta-GGAs, and HSE06 is a screened hybrid. A shift is a core electron's binding energy, as XPS sees it, less its element's mean in the perfect cell. An initial-state shift has no hole, and is that of the depth of r²SCAN's 1s level, for the metals too. A shift with the hole comes from the cost in total energy of taking an electron from one atom's O 1s, In 3d, Ga 2p or Zn 2p shell and out of the cell, while the valence electrons relax, without spin, and the atoms and the other core electrons are held. That cost less the 1s level's depth is set against its mean over eight O, or two atoms of that metal, drawn at random from the perfect cell, and the difference is added to the initial-state shift. A defect's cell is aligned with the perfect one on the levels of the half of the atoms that lie furthest from the defect. The atoms described are any hydroxyl's O, the nearest metal to any H on metal and, where electrons are trapped, the nearby metal or pair of metals whose spheres gain most s electrons in r²SCAN. Beside an H, those must also match the metals that hold the electrons in our DFT code. If that leaves no O or no metal, the most changed one is added, which is that within 4 Å whose 1s level the defect moves most, up or down. In, Ga and Zn count as bonded to O within 2.65, 2.35 and 2.5 Å, and to H within 2.45, 2.2 and 2.25, and H to O within 1.3.", "film's_making": "The film is modelled by 7 cubic, periodic and stoichiometric cells of 156 atoms, with no surface and no hydrogen of their own. A learned potential cooled each from a melt, at 10 K/ps from 1,900 to 700 K, at no pressure. 1 more of this film's cells was dropped for beginning to crystallise. r²SCAN relaxed the cells to zero pressure, though a cube keeps a shear stress of about 1 GPa, and aged them: it put a vacancy (neutral, and +2) or a proton at each O, or a hydride beside each metal atom, relaxed, undid that and relaxed again, and kept any form that was over 0.04 eV lower with no O–O or metal–metal bond. A wider search can still find lower ones. A sputtered or ALD film isn't made so, and its structure may differ.", "known_errors": "An initial-state shift can have the wrong sign beside a defect: in our first 450 or so defects, r²SCAN's hole added 0.4 to 1.0 eV at a hydroxyl, and took 0.3 to 1.0 eV from a metal with trapped electrons, 0.2 ± 0.1 from a hydride's metal and 0.1 ± 0.2 from an O beside a vacancy. Beside a charged defect that was alone, with no free carriers, the shifts would be roughly 0.2 eV higher for each positive charge and lower for each negative one, which can be 100% of them, and that isn't added. The few drawn atoms leave the zero of the shifts with a hole unsure by about 0.04 eV, or 8% of a shift of 0.5 eV. In five defects' cells, a cutoff of 600 eV or four k-points moved r²SCAN's shifts by at most 0.01 eV, or 2% of their mean size. Between gases, such shifts were within about 5% of those of PySCF with all electrons, though each metal had only two or three gases. No larger cell was tried, and no second code has repeated a film.", "lab_check": "Against hydroxyls' measured O 1s shifts in eight crystalline hydroxides and oxyhydroxides, r²SCAN's were 14% (0.16 eV) off on average, mostly too small, which passes our bar of 25%. LAK's and HSE06's were 12% off. In amorphous InGaZnO₄, ZnGa₂O₄ and ZnAl₂O₄, seven separations of O 1s from a metal's line, less the same in that metal's own oxide, were 92% (0.23 eV) off in r²SCAN, which misses that bar, though the sources themselves scatter by 0.1 to 0.3 eV. The shifts of metal–metal bonds in GaSe and InSe had the right sign and were 33% too small, but are too few for a test. No shift at a vacancy or a hydride was checked.", "series": "XPS shifts: oxygen vacancies in amorphous In–Zn oxide (In:Zn = 1:2)", "cell": {"name": "cell 2, site 96", "atoms_with_no_defect": "In24 Zn48 O84", "side_Å": 12.53, "film's_density_g/cm³": 6.17}, "charge": "0", "metals_about_the_vacant_site_in_the_perfect_film": "In2Zn2", "atoms_within_4_Å_of_the_defect_or_described_below,_by_their_numbers_in_this_cell,_xyz_in_Å": "the vacant site: 0.00 0.00 0.00; In 18: -0.58 -1.06 -0.86; Zn 41: -1.31 0.23 1.35; O 85: 0.15 1.64 1.77; In 3: 0.66 2.50 -0.01; O 140: -0.74 0.57 -2.47; O 134: 1.88 -0.84 1.78; Zn 33: 0.10 -1.89 2.29; Zn 42: 2.98 -0.19 0.02; O 152: -2.90 1.12 0.48; O 104: 0.25 -2.20 -2.41; O 122: 1.42 2.34 -1.92; O 125: 2.87 1.66 0.59; O 74: -1.36 3.05 -0.78; O 97: 2.86 -0.64 -1.79; In 15: -2.67 1.44 -1.72; O 118: -1.75 -3.04 -0.67; In 10: 2.12 1.18 2.63; O 124: -1.83 0.09 3.15; Zn 53: 2.20 0.81 -2.89; O 139: -1.91 -2.55 2.08; Zn 59: -2.38 2.93 1.05; O 109: 0.63 -3.60 1.43; O 92: -3.31 -0.52 -2.11", "about_this_form": ["A wider search in r²SCAN has since found a lower form at this site and charge."], "atoms": [{"line": "O 1s of atom 92", "is": "the most changed O within 4 Å", "neighbours_(and_how_many_O_each_metal_has)": "Zn at 1.92 Å (4 O), Zn at 1.95 Å (4 O), In at 2.09 Å (6 O)", "from_the_defect_Å": 3.96, "in_the_perfect_film": "Zn at 2.01 Å (4 O), Zn at 2.03 Å (4 O), In at 2.21 Å (6 O), In at 2.23 Å (5 O)", "moved_from_there_Å": 0.22, "initial-state_shift_in_r²SCAN_eV": -0.63, "of_which_the_change_from_the_perfect_film_eV": -0.66, "shift_with_the_hole_eV": {"r²SCAN": -0.67, "LAK": -0.68, "HSE06": -0.74}}, {"line": "In 3d of atom 18", "is": "a metal with a share of the trapped electrons", "neighbours": "O at 2.09, 2.30 and 2.31 Å; nearest metal Zn at 2.66 Å", "from_the_defect_Å": 1.48, "in_the_perfect_film": "O at 2.06, 2.08, 2.17, 2.20 and 2.23 Å; nearest metal Zn at 2.90 Å", "moved_from_there_Å": 0.74, "s_electrons_gained_in_r²SCAN": 0.2, "initial-state_shift_in_r²SCAN_eV": 0.69, "of_which_the_change_from_the_perfect_film_eV": 0.46, "shift_with_the_hole_eV": {"r²SCAN": 0.15, "LAK": 0.15, "HSE06": 0.13}}], "other_atoms_within_4_Å": {"columns": "the atom (and its neighbours), its distance from the defect in Å, its initial-state shift in r²SCAN, and the change in that from the perfect film, in eV", "rows": ["Zn 41 (3 O, was 4 O) 1.90 0.80 0.51", "O 85 (In3Zn) 2.42 0.33 0.34", "In 3 (5 O, was 6 O) 2.59 0.23 0.24", "O 140 (In4) 2.64 -0.38 0.07", "O 134 (In2Zn2) 2.72 0.75 -0.01", "Zn 33 (4 O) 2.98 0.55 0.10", "Zn 42 (4 O) 2.98 0.65 0.17", "O 152 (InZn3) 3.14 0.33 0.01", "O 104 (In2Zn2) 3.27 -0.08 0.07", "O 122 (In2Zn2) 3.34 0.53 0.10", "O 125 (In2Zn2) 3.37 0.37 0.24", "O 74 (In3Zn2) 3.43 0.21 -0.04", "O 97 (InZn2) 3.44 0.28 0.08", "In 15 (6 O) 3.49 -0.08 -0.34", "O 118 (In2Zn2) 3.57 -0.04 -0.29", "In 10 (6 O) 3.58 0.23 0.09", "O 124 (Zn3) 3.64 -0.70 -0.11", "Zn 53 (4 O) 3.73 -0.24 -0.04", "O 139 (In2Zn2) 3.81 0.02 -0.08", "Zn 59 (4 O) 3.92 0.29 -0.06", "O 109 (InZn3) 3.92 0.27 0.00"]}, "initial-state_shifts_in_r²SCAN_of_the_cell's_83_O": {"mean_change_from_the_perfect_film_of_the_14_within_4_Å_eV": -0.02, "greatest_eV": {"here": 0.78, "at_the_same_sites_in_the_perfect_film": 0.76}, "number_over_+0.8_eV": {"here": 0, "at_the_same_sites_in_the_perfect_film": 0}}, "mean_seconds_for_one_hole_on_16_vCPUs,_with_the_last_two_starting_from_r²SCAN's_orbitals": {"the start in PBEsol": 232, "r²SCAN": 372, "LAK": 425, "HSE06": 1961}, "run_times": ["r²SCAN ground state, with core levels and field gradients, in VASP, 2 runs (155 to 156 atoms): 489 to 508 s each on 16 vCPUs (AMD EPYC, Intel Xeon).", "single points with a core hole in r²SCAN, then LAK, then HSE06, in VASP, 2 runs (155 atoms): 2,715 to 3,272 s each on 16 vCPUs (AMD EPYC, Intel Xeon).", "LAK ground state, with core levels and field gradients, in VASP (155 atoms): 862 s on 16 vCPUs (AMD EPYC).", "HSE06 ground state, with core levels and field gradients, in VASP (155 atoms): 2,198 s on 16 vCPUs (Intel Xeon)."]}